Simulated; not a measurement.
{"formula": "YCuSn", "space_group": "Pnma", "property": "plasma frequency and Fermi velocity", "method": {"name": "r²SCAN", "program": "The DFT code and BoltzTraP2 26.3.1", "known_error": "In our tests on 28 metals, its plasma frequencies missed the measured ones by 13% in the median and were mostly too high, most of all in the magnets Fe and FeSn, at 1.7 and 2.6 times the measured."}, "notes": ["BoltzTraP2 interpolated the bands from 2430 irreducible k-points. The sums over the Fermi surface are at 300 K, without spin–orbit coupling. The plasma frequency is Drude's, unscreened. All electrons are taken to have one mean free path λ, which isn't calculated. Correlations that make electrons heavier are left out."], "caution": "The crystal's structure or ground state is in some doubt; see the notes after the results.", "values": {"plasma_frequency_eV": 2.25, "rms_fermi_velocity_1e5_m_per_s": 3.69, "resistivity_times_mean_free_path_1e-16_ohm_m2": 38.6, "lowest_plasma_frequency_eV": 1.7, "highest_plasma_frequency_eV": 2.6, "resistivity_times_mean_free_path_along_best_axis_1e-16_ohm_m2": 30.8, "resistivity_times_mean_free_path_along_worst_axis_1e-16_ohm_m2": 57.0}, "structure": {"cell": {"a": 7.346, "b": 4.505, "c": 7.76}, "sites": [["Y", "4c", 0.0044, 0.25, 0.2166], ["Cu", "4c", 0.3181, 0.25, 0.9193], ["Sn", "4c", 0.219, 0.25, 0.5904]], "relaxed_in": "r²SCAN", "starting_structure": "a calculated one from the Open Quantum Materials Database"}, "ground_state": {"method": "r²SCAN", "program": "dft", "energy_above_hull_meV_per_atom": 40, "magnetic_order": "none"}, "notes_on_the_results": {"notes": ["The plasma frequency is 2.60 eV along c, 2.35 along b and 1.70 along a, with a root mean square of 2.25. On their own k-mesh, these sums have 0.30 states per eV and atom at the Fermi level.", "The resistivity times λ is 30.8 × 10⁻¹⁶ Ω m² along c, 35.9 along b and 57.0 along a, with a harmonic mean of 38.6.", "The remaining notes are on the crystal's structure and ground state.", "The crystal lies 40 meV per atom above another structure of this formula, one from our own calculations in space group F-43m."]}, "run_times": {"this_property": ["r²SCAN single point with band energies, 11 runs (12 atoms, 168 k-points): from 10 s (bands at 360 k-points) to 59 s (bands at 810 k-points) on 16 vCPUs, summing to 5.1 min.", "BoltzTraP2, band interpolation and Boltzmann transport, 5 runs (12 atoms): from 3 s (7 bands, 63 irreducible k-points) to 33 s (8 bands, 2,430 irreducible k-points) on 4 vCPUs (Intel Xeon), summing to 49 s.", "Together these used 84 vCPU-minutes."]}}